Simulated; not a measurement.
{"conductor": "Ag (fcc)", "boundary": "Σ9 (114)[1-10] symmetric tilt boundary", "disorientation_deg": 38.9, "series": ["The resistance of grain boundaries in Ag (fcc): symmetric tilt about [1-10]", "The resistance of grain boundaries in Ag (fcc): the misorientation of the (114) twin, on other planes through [1-10]", "The resistance of the Σ9 (114)[1-10] symmetric tilt boundary in cubic conductors"], "method": "Landauer transmission at zero bias between two semi-infinite perfect crystals, from plane-wave PAW DFT in our DFT code, in r²SCAN, PBEsol and LAK (the meta-GGA of Lebeda, Aschebrock and Kümmel), all on one structure. The junction's potential comes from a slab of 112 atoms, with about 15 Å or more of each crystal, k-points that span 38 Å or more, a Gaussian smearing of 0.1 eV and no search for lower electronic states. Each crystal's potential comes from a bulk run of its own. The plane waves fade out smoothly around 420 eV in r²SCAN, 330 eV in PBEsol and 570 eV in LAK. The conductance per area, G, is averaged over the electrons' energies at 300 K, with the atoms at rest, and is summed over 1,370 inequivalent k-points in r²SCAN, which the program refined. With G₁ and G₂ the perfect crystals' ballistic conductances, the specific resistance is 1/G − (1/G₁ + 1/G₂)/2, a formula that takes the arriving electrons' directions to be randomised. 1 fΩ m² is 10⁻¹⁵ Ω m². In r²SCAN, PBEsol and LAK we left out the program's second self-consistent run, at 300 K and on refined k-points.", "structure_found_by": "The clean boundary is flat, ordered and at 0 K. 9,900 trials on interatomic potentials, ranked by the learned potential PET-MAD, proposed its forms. r²SCAN relaxed the best in a periodic bicrystal, whose boundaries are about 12 Å apart, and this is the lowest that ended soundly, or the simplest that ties with it. It was then set between two perfect crystals at r²SCAN's lattice, which were held at the offset of that bicrystal's grains, and r²SCAN relaxed the 24 Å between them again, in a slab with about 7 Å or more of each.", "tests": "On 15 ordered grain boundaries in 11 conductors, 25 Å of each crystal in the slab changed the resistance by at most 0.5%. Relaxing a region about 10 Å thicker around each of those boundaries changed its resistance by at most 2%. As a second code, SIESTA with TBtrans repeated 200 of our smaller ordered boundaries in PBEsol, on the same structures and by the same formula. Of those, 95 had a guest, and 183 were drawn at random. It gave no result on 2 more. Our DFT code's whole resistance differed from SIESTA's by a median 1.3%, and by at most 20%.", "lab_check": "This method missed its lab check. As a share of what measured polycrystals show for each boundary crossed, which is itself uncertain by up to twofold, the median resistance of clean coincidence boundaries was about 90% in Al, 20% in Cu and 20% in Ni. Against less certain measurements it was about 50% in Au and 80% in Mo. Aluminium's coherent twin resisted 9 times as much as in its one measurement, in each of two programs. Earlier studies by this method missed too, as real boundaries in bulk metals resisted more than the calculated ones.", "doubts": ["Some of these results are doubtful; see the notes after them."], "results": {"r²SCAN": {"specific_resistance_fOhm_m2": 0.106, "conductance_per_fOhm_m2": 0.7975, "perfect_crystal's_ballistic_conductance_per_fOhm_m2": 0.871, "percent_of_channels_reflected": 8.46, "program's_estimate_of_the_k_sum's_error_in_the_conductance_percent": 0.1}, "PBEsol": {"specific_resistance_fOhm_m2": 0.115, "conductance_per_fOhm_m2": 0.789, "perfect_crystal's_ballistic_conductance_per_fOhm_m2": 0.868, "percent_of_channels_reflected": 9.1, "program's_estimate_of_the_k_sum's_error_in_the_conductance_percent": 0.2}, "LAK": {"specific_resistance_fOhm_m2": 0.102, "conductance_per_fOhm_m2": 0.7993, "perfect_crystal's_ballistic_conductance_per_fOhm_m2": 0.871, "percent_of_channels_reflected": 8.18, "program's_estimate_of_the_k_sum's_error_in_the_conductance_percent": 0.2}}, "range_across_methods_as_percent_of_their_mean": 12.0, "resistivity_that_one_such_boundary_across_a_line_every_10_nm_would_add_uOhm_cm": {"r²SCAN": 1.06, "PBEsol": 1.15, "LAK": 1.02}, "copper_calculated_likewise": {"boundary": "Σ9 (114)[1-10] symmetric tilt boundary", "specific_resistance_fOhm_m2": {"r²SCAN": 0.118, "PBEsol": 0.118, "LAK": 0.122}, "this_boundary's_over_that": {"r²SCAN": 0.9, "PBEsol": 0.97, "LAK": 0.84}}, "the_boundary": {"about": "In r²SCAN, for the clean boundary in the periodic bicrystal. A bond joins atoms within 3.5 Å. An atom is disturbed if its neighbours lie, as a root mean square, over a tenth of the shortest bond from their places in either grain. The grains are distorted even in their middles, so the bicrystal's two boundaries interact. ", "lattice_constants_A": [4.105, 4.105, 4.105], "energy_J_m2": 0.35, "excess_volume_A3_per_A2": 0.13, "repeat's_area_A2": 35.7, "the_boundary's_plane_is": "a glide plane", "disturbed_atoms_per_nm2": 39.2, "net_bonds_missing_per_nm2": 5.6, "shortest_distances_A": {"bicrystal": {"Ag–Ag": 2.76}, "bulk": {"Ag–Ag": 2.9}}}, "its_electrons": {"method": "r²SCAN", "percent_reflected_at_0.15_eV_below_the_Fermi_level_at_it_and_0.15_eV_above": [7.2, 8.4, 9.8], "least_and_most_Bader_charge_e": {"between_the_crystals": {"Ag": [-0.01, 0.03]}, "in_the_lower_crystal": {"Ag": 0.0}}}, "structure": {"repeat_in_the_plane_A": [[2.9027, 0.0, 0.0], [0.0, 12.3151, 0.0]], "lower_crystal": {"fills_the_heights_below_A": 0.067, "vectors_A": [[-2.9027, 0.0, 0.0], [0.0, -12.3151, 0.0], [1.4514, -4.7892, 0.4838]], "atoms_A": [["Ag", 0.726, 9.236, 6.114]]}, "atoms_between_A": [["Ag", 0.726, 5.131, 0.3], ["Ag", 2.177, 0.335, 0.794], ["Ag", 0.726, 7.879, 1.278], ["Ag", 2.177, 3.068, 1.737], ["Ag", 0.726, 10.619, 2.27], ["Ag", 2.177, 5.813, 2.695], ["Ag", 0.726, 1.028, 3.222], ["Ag", 2.177, 8.579, 3.702], ["Ag", 0.726, 3.739, 4.13], ["Ag", 2.177, 11.336, 4.715], ["Ag", 0.726, 6.496, 5.071], ["Ag", 2.177, 1.702, 5.676], ["Ag", 0.726, 9.311, 6.111], ["Ag", 2.177, 4.404, 6.5], ["Ag", 2.177, 7.226, 7.411], ["Ag", 0.726, 12.031, 7.234], ["Ag", 0.726, 2.36, 8.147], ["Ag", 2.177, 9.975, 8.551], ["Ag", 0.726, 5.178, 8.795], ["Ag", 0.726, 7.799, 9.788], ["Ag", 2.177, 0.367, 9.887], ["Ag", 2.177, 3.374, 10.424], ["Ag", 0.726, 10.291, 11.018], ["Ag", 0.726, 5.618, 11.577], ["Ag", 0.726, 1.777, 12.18], ["Ag", 2.177, 7.935, 12.277], ["Ag", 2.177, 11.775, 12.88], ["Ag", 2.177, 4.133, 13.439], ["Ag", 0.726, 9.531, 14.033], ["Ag", 0.726, 6.524, 14.57], ["Ag", 2.177, 1.641, 14.669], ["Ag", 2.177, 11.336, 15.663], ["Ag", 0.726, 3.818, 15.906], ["Ag", 2.177, 8.518, 16.31], ["Ag", 2.177, 5.874, 17.223], ["Ag", 0.726, 1.068, 17.046], ["Ag", 0.726, 10.562, 17.957], ["Ag", 2.177, 3.153, 18.346], ["Ag", 0.726, 7.86, 18.781], ["Ag", 2.177, 0.338, 19.386], ["Ag", 0.726, 5.179, 19.742], ["Ag", 2.177, 9.896, 20.327], ["Ag", 0.726, 2.421, 20.755], ["Ag", 2.177, 7.186, 21.235], ["Ag", 0.726, 11.971, 21.762], ["Ag", 2.177, 4.462, 22.187], ["Ag", 0.726, 9.226, 22.72], ["Ag", 2.177, 1.721, 23.179], ["Ag", 0.726, 6.492, 23.663], ["Ag", 2.177, 11.289, 24.157]], "upper_crystal": {"fills_the_heights_above_A": 24.39, "vectors_A": [[2.9027, 0.0, 0.0], [0.0, 12.3151, 0.0], [-1.4514, 4.7892, 0.4838]], "atoms_A": [["Ag", 2.177, 3.079, 18.343]]}}, "notes_on_the_results": {"doubts": ["Few or none of the search's random starts led straight to this form, so a lower one may well exist.", "The bicrystal in which it was searched was distorted even in its grains' middles, so thicker grains may have another form."]}, "run_times": ["r²SCAN relaxation between two leads, in our DFT code (78 atoms): 153 s on 32 vCPUs (AMD EPYC 9755).", "r²SCAN transmission in our DFT code (112 atoms): 111 s on one H100.", "PBEsol transmission in our DFT code (112 atoms): 141 s on one H100.", "LAK transmission in our DFT code (112 atoms): 119 s on one H100."]}